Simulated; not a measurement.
{"formula": "C12H14BrNO2", "space_group": "P2_1", "property": "orbital make-up of the electronic states", "method": {"name": "r²SCAN+rVV10, with Löwdin's projections of the states", "program": "our DFT code", "known_error": "In our tests on 61 crystals, our DFT code and VASP agreed within 0.05 eV on a centre and 1 point on a share nine times in ten, but another choice of orbitals often changes a share by 10 to 60% of itself, and typically moves a centre by 0.1 eV, or by 0.3 for an early metal's d and 0.7 for a metal's p."}, "notes": ["Our DFT code projects the states on free atoms' orbitals, made orthogonal by Löwdin's method, and our own script averages over energy, so counts and shares are approximate.", "A shell's centre is the mean energy of the middle 80% of its filled states, over all its element's atoms, and its marks are the means around their 10% and 90% points. Its count includes its share of the bonds, so a formally empty shell has one too.", "Energies are from the valence-band top, and states are counted down to −12 eV. A shell may have gaps between its marks, so its centre is a mean and needn't be a level. Weight in a distant band can pull a mark far out, and the centre too.", "The shares of the highest filled and the lowest empty state are means over any states that are degenerate with them. Those within 0.3 eV can differ, since a flatter band nearby can outweigh that state.", "The rest of the states lies in shells that aren't named, such as most elements' outer s, or in no orbital, as between the atoms.", "These states are calculated without spin–orbit coupling, which would split Br 4p.", "The remaining notes are on the crystal's structure and ground state.", "In a crystal of molecules, the gap in r²SCAN+rVV10 was typically 35 to 45% narrower than by G₀W₀ in our tests."], "caution": "Some of these results are doubtful; see the notes after them.", "structure": {"cell": {"a": 7.764, "b": 5.576, "c": 13.234, "beta": 101.19}, "sites": [["C", "2a", 0.0125, 0, 0.3904], ["C", "2a", 0.034, 0.9825, 0.2787], ["C", "2a", 0.1623, 0.1718, 0.255], ["C", "2a", 0.1906, 0.968, 0.4635], ["C", "2a", 0.2523, 0.9265, 0.887], ["C", "2a", 0.2749, 0.7145, 0.9431], ["C", "2a", 0.3248, 0.1404, 0.4382], ["C", "2a", 0.3363, 0.956, 0.8045], ["C", "2a", 0.3432, 0.1416, 0.3265], ["C", "2a", 0.3803, 0.5331, 0.9175], ["C", "2a", 0.4445, 0.7753, 0.7772], ["C", "2a", 0.4648, 0.563, 0.835], ["H", "2a", 0.0426, 0.6756, 0.5968], ["H", "2a", 0.0804, 0.3663, 0.592], ["H", "2a", 0.0927, 0.5049, 0.7731], ["H", "2a", 0.0833, 0.8035, 0.2645], ["H", "2a", 0.1121, 0.3515, 0.2661], ["H", "2a", 0.1831, 0.9911, 0.5445], ["H", "2a", 0.171, 0.0688, 0.908], ["H", "2a", 0.1788, 0.1599, 0.175], ["H", "2a", 0.2398, 0.7863, 0.4545], ["H", "2a", 0.3201, 0.1221, 0.7613], ["H", "2a", 0.3906, 0.9607, 0.3144], ["H", "2a", 0.4, 0.3697, 0.9624], ["H", "2a", 0.4525, 0.9185, 0.1819], ["H", "2a", 0.4949, 0.6013, 0.385], ["O", "2a", 0.4124, 0.2694, 0.5031], ["O", "2a", 0.4251, 0.5478, 0.3191], ["N", "2a", 0.4787, 0.3064, 0.3092], ["Br", "2a", 0.1671, 0.6708, 0.0589]], "relaxed_in": "r²SCAN+rVV10", "starting_structure": "a measured one from the Crystallography Open Database"}, "values": {"filled_shells": {"C 2p": {"electrons_per_atom": 2.8, "centre_eV": -5.52, "lower_mark_eV": -9.8, "upper_mark_eV": -2.2}, "H 1s": {"electrons_per_atom": 0.7, "centre_eV": -6.01, "lower_mark_eV": -10.4, "upper_mark_eV": -3.3}, "O 2p": {"electrons_per_atom": 4.6, "centre_eV": -4.77, "lower_mark_eV": -8.6, "upper_mark_eV": -1.6}, "N 2p": {"electrons_per_atom": 3.2, "centre_eV": -5.37, "lower_mark_eV": -10.1, "upper_mark_eV": -0.1}, "Br 4p": {"electrons_per_atom": 5.0, "centre_eV": -2.85, "lower_mark_eV": -6.0, "upper_mark_eV": -1.5}}, "shares_within_0.3_eV_of_the_valence_band_top_percent": {"C 2p": 46, "N 2p": 32, "Br 4p": 10, "O 2p": 7, "H 1s": 1, "the rest": 5}, "shares_within_0.3_eV_of_the_conduction_band_bottom_percent": {"C 2p": 57, "O 2p": 25, "H 1s": 11, "the rest": 7}, "shares_of_the_highest_filled_state_percent": {"C 2p": 45, "N 2p": 30, "Br 4p": 14, "O 2p": 6, "H 1s": 1, "the rest": 4}, "shares_of_the_lowest_empty_state_percent": {"C 2p": 57, "O 2p": 24, "H 1s": 9, "the rest": 9}}, "ground_state": {"method": "r²SCAN+rVV10", "program": "our DFT code", "energy_above_hull_meV_per_atom": 269, "magnetic_order": "none"}, "notes_on_the_results": {"notes": ["What a shell has below the lowest energy that is counted, as in the 2s bands of N, O and F, is left out, so its count can be short. That limit may run through a band here, so the marks and centres of H 1s and N 2p may depend on it."]}, "run_times": {"this_property": ["Our DFT code, r²SCAN+rVV10 single point with density of states (60 atoms, 60 k-points, 400-point k-mesh for the density of states): 2.1 min on 16 vCPUs (AMD EPYC)."]}}